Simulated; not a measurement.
{"material": "amorphous SiO₂/largely crystalline HfO₂ with an oxide layer of 75% Pr and 25% Zr", "family": "dipole layers between amorphous silica and largely crystalline hafnia", "design": {"dopant": "Zr", "codopant": "Pr", "share": 75}, "added_cations_1e14_per_cm2": {"Pr": 5.44, "Zr": 1.81}, "method": "Learned potentials made this structure. NEP89 quenched the two films, and PET-MAD relaxed them, and then, with every mass set to 25 u, melted the middle of the stack at 5000 K, held it at 3200 K for 4.5 ps, cooled it to 1400 K in 9 ps and then to 100 K, and relaxed it. r²SCAN in our DFT code at 500 eV (PAW, Γ point, dipole correction) then relaxed it for up to 12 steps, towards 0.12 eV/Å. Atoms tagged 0 stayed where the potentials put them, and those tagged 2 moved as one body. The undoped stacks' and crystalline oxides' values were calculated beforehand in our DFT code, with the same PAW files. A threshold shift is the vacuum step of a blank, which is the same stack with a layer of HfO₂, less this stack's. The learned potential is poor for open 4f shells, so it melted La in place of Pr, and only the DFT relaxation tells the two apart. There Pr is trivalent, with its 4f electrons held in the core, so their levels are left out of the gap.", "check_against_measurements": "This method missed its check: for six elements, differences between mean shifts were 0.32 V off, where 0.25 was allowed and predicting no change gives 0.44. That supports a large change's direction, and not its size. The other quantities are unchecked. No measured shift was compared for Pr. No measured shift was compared for Zr.", "limits": "There is no silicon channel, gate metal or fixed charge, and the layer was put at the interface by hand. The potentials have no explicit long-range electrostatics. PET-MAD's energies favour large dipoles more than r²SCAN's do, so it probably exaggerates differences between layers. The slab's free faces can set its gap. The melt's height is fixed by an assumed volume for each oxide, which the added thickness mostly repeats.", "note": "This is one small glass. Its step scatters from glass to glass by 0.6 to 1.2 V, depending on the layer, so only the mean of many is a prediction. A state's shares are as our DFT code divides it among the atoms, and another division would give other shares.", "caution": "Some of these results are doubtful; see the notes after them.", "zero_of_the_shifts": "The blank only adds HfO₂ to HfO₂, which should shift nothing, yet its vacuum step lies 0.26 ± 0.05 V from that of the stack with no layer, for an unknown cause. So the zero of these shifts is unsure by about that much, and those from the blank were mostly more negative than the measured ones.", "threshold_shift_of_all_cells_V": {"mean": -0.411, "standard_error": 0.062, "cells": 128, "mean_from_the_stack_with_no_layer": -0.146}, "r2SCAN": {"vacuum_step_hafnia_less_silica_eV": -0.87, "slab_gap_eV": 3.842, "highest_filled_state_shares": {"O": 0.95, "Si": 0.0, "Hf": 0.05, "Pr": 0.0, "Zr": 0.0}, "lowest_empty_state_shares": {"O": 0.4, "Si": 0.0, "Hf": 0.22, "Pr": 0.04, "Zr": 0.34}, "threshold_shift_V": -0.525, "largest_force_left_eV_per_angstrom": 0.072, "dopants": {"Pr": {"effective_coordination_number": 5.36, "oxygen_bond_angstrom": 2.422, "share_of_its_oxygens_on_Si": 0.32, "share_of_its_oxygens_on_Hf": 0.64}, "Zr": {"effective_coordination_number": 5.52, "oxygen_bond_angstrom": 2.099, "share_of_its_oxygens_on_Si": 0.0, "share_of_its_oxygens_on_Hf": 0.9}}, "Si_O_Si_bridges": 44, "oxygens_on_one_Si": 8, "O_O_bonds": 0}, "structure_from_the_learned_potentials": {"cell_angstrom": [10.5, 10.5, 29.0], "elements": "O O Si O Si O O O O O Si Si O O O O O O O Si O O Si O O O O O Si O O O O Si O Si O Si O O Si O O O Si O O O Si O Si Si Si Si Si O O O O O O O O O Si Si Si Si O Si O Si O O O Hf O O O O O O O Hf Hf O O O O O Hf Hf O O O O O O Hf Hf O O Hf O Hf O O Hf Hf O Hf Hf O O Hf O Hf O O Hf O O O O O O Hf O Hf O O Hf O O O Hf O Hf Hf O O Hf Hf O O O Pr O O O Zr Zr O O Pr O Pr O Pr O Pr O Pr O O", "tags": "111011001000011111000100110010101011101010011011010000000011000001111111212212121112222111212211112111111221122112221222212122221122111211222112111111111111111111111", "positions_angstrom": [[0.136, 2.902, 12.225], [10.417, 4.122, 9.522], [1.351, 0.69, 9.145], [2.556, 7.418, 8.541], [9.882, 2.659, 13.669], [8.373, 1.977, 13.323], [2.048, 0.667, 7.714], [3.734, 3.728, 5.78], [1.31, 9.639, 9.654], [0.396, 8.59, 7.496], [4.088, 7.032, 8.19], [5.14, 9.681, 6.661], [4.251, 5.845, 7.103], [2.073, 5.514, 18.068], [4.257, 10.275, 11.022], [0.562, 5.355, 11.758], [0.33, 7.298, 9.888], [0.35, 7.664, 15.85], [7.866, 5.01, 7.391], [4.957, 4.532, 6.465], [5.914, 10.472, 7.863], [8.304, 10.443, 8.982], [1.022, 4.642, 8.354], [4.654, 8.32, 7.4], [6.144, 3.859, 12.256], [6.414, 9.076, 10.111], [7.579, 8.41, 7.692], [7.849, 2.363, 8.131], [10.197, 4.12, 11.174], [9.134, 9.117, 5.619], [9.654, 4.035, 14.524], [1.551, 3.405, 7.442], [6.971, 4.323, 9.738], [1.189, 8.236, 8.844], [6.58, 0.78, 11.694], [0.858, 6.91, 11.398], [6.07, 8.992, 12.714], [7.139, 3.821, 8.211], [3.822, 4.677, 11.401], [9.204, 5.132, 5.248], [3.264, 5.782, 10.416], [6.347, 9.361, 5.586], [3.873, 10.435, 5.988], [2.273, 5.06, 9.324], [5.768, 9.87, 11.416], [7.524, 7.031, 5.505], [6.994, 6.294, 11.695], [10.408, 1.381, 8.87], [2.306, 0.413, 6.13], [2.272, 1.45, 10.228], [7.704, 5.474, 5.843], [7.001, 9.549, 8.686], [0.225, 5.644, 5.636], [2.143, 3.384, 5.9], [7.676, 8.526, 6.066], [5.615, 3.677, 7.681], [6.231, 4.824, 5.436], [2.024, 1.841, 5.397], [4.548, 6.466, 9.633], [8.652, 1.894, 10.663], [0.423, 7.21, 5.18], [0.58, 5.734, 7.23], [1.295, 9.807, 5.464], [1.266, 4.502, 5.071], [0.193, 8.676, 5.904], [4.522, 3.653, 12.425], [7.133, 4.762, 11.288], [8.814, 1.451, 9.109], [0.157, 7.765, 12.561], [8.153, 1.031, 11.945], [4.08, 2.166, 12.004], [3.187, 0.926, 11.493], [9.216, 6.901, 22.094], [4.596, 3.843, 18.029], [7.466, 9.654, 23.868], [5.719, 8.365, 23.488], [3.867, 0.658, 20.286], [2.221, 4.381, 21.904], [4.02, 8.431, 19.908], [3.97, 1.971, 23.927], [7.438, 6.881, 15.392], [8.188, 0.584, 19.611], [9.379, 5.703, 16.908], [9.222, 3.122, 23.492], [0.468, 0.537, 22.394], [5.724, 4.373, 21.907], [0.472, 1.971, 23.921], [5.209, 0.001, 18.059], [8.716, 9.226, 15.072], [6.007, 2.698, 15.545], [9.217, 8.366, 23.486], [9.253, 9.404, 19.714], [3.964, 9.655, 23.862], [7.468, 7.213, 23.914], [1.678, 8.096, 18.951], [9.34, 7.497, 18.694], [3.842, 5.419, 20.127], [8.39, 1.875, 16.851], [7.468, 5.782, 22.388], [5.924, 8.852, 19.228], [7.507, 5.611, 20.233], [5.364, 9.345, 15.41], [3.378, 6.929, 18.667], [7.438, 4.335, 18.141], [4.35, 1.847, 18.694], [3.965, 7.215, 23.914], [3.968, 4.41, 23.86], [2.002, 4.381, 19.727], [8.171, 2.369, 18.702], [0.464, 9.656, 23.858], [3.966, 5.784, 22.388], [8.851, 7.856, 16.639], [6.151, 2.579, 19.538], [7.472, 1.969, 23.929], [3.969, 0.537, 22.4], [0.47, 4.412, 23.855], [2.393, 9.792, 19.91], [5.722, 9.624, 21.909], [2.219, 6.904, 22.09], [5.722, 3.119, 23.495], [2.221, 1.651, 22.106], [0.493, 10.466, 20.244], [5.718, 6.898, 22.098], [3.752, 1.691, 16.647], [2.216, 9.627, 21.904], [9.22, 4.376, 21.905], [2.221, 3.123, 23.49], [5.721, 1.648, 22.113], [4.242, 3.645, 15.877], [5.454, 6.885, 18.382], [9.219, 1.652, 22.108], [7.47, 0.534, 22.401], [0.398, 5.503, 20.222], [5.155, 5.516, 15.925], [9.99, 9.691, 17.622], [2.217, 8.367, 23.483], [2.352, 10.499, 18.011], [5.864, 4.601, 19.524], [0.467, 5.786, 22.382], [7.473, 4.41, 23.863], [9.212, 9.627, 21.908], [9.188, 5.471, 19.045], [1.218, 8.883, 17.135], [0.469, 7.216, 23.91], [1.957, 10.051, 15.614], [4.006, 3.94, 13.92], [7.31, 0.488, 15.346], [2.49, 6.936, 11.291], [7.059, 8.592, 17.419], [9.896, 3.412, 18.791], [3.872, 10.183, 16.39], [5.667, 7.422, 16.284], [8.683, 4.394, 11.633], [2.381, 2.592, 18.999], [8.001, 7.878, 12.88], [8.933, 10.166, 12.283], [7.541, 4.388, 15.713], [2.251, 0.308, 12.623], [0.81, 5.383, 15.566], [0.095, 1.588, 14.644], [1.037, 1.872, 16.982], [7.494, 8.585, 20.225], [0.541, 9.889, 13.591], [3.504, 8.068, 16.916], [2.097, 3.637, 16.03]]}, "structure_after_r2SCAN": {"cell_angstrom": [10.5, 10.5, 29.0], "elements": "O O Si O Si O O O O O Si Si O O O O O O O Si O O Si O O O O O Si O O O O Si O Si O Si O O Si O O O Si O O O Si O Si Si Si Si Si O O O O O O O O O Si Si Si Si O Si O Si O O O Hf O O O O O O O Hf Hf O O O O O Hf Hf O O O O O O Hf Hf O O Hf O Hf O O Hf Hf O Hf Hf O O Hf O Hf O O Hf O O O O O O Hf O Hf O O Hf O O O Hf O Hf Hf O O Hf Hf O O O Pr O O O Zr Zr O O Pr O Pr O Pr O Pr O Pr O O", "tags": "111011001000011111000100110010101011101010011011010000000011000001111111212212121112222111212211112111111221122112221222212122221122111211222112111111111111111111111", "positions_angstrom": [[0.136, 2.803, 12.087], [10.413, 4.13, 9.485], [1.353, 0.7, 9.144], [2.556, 7.418, 8.541], [9.887, 2.613, 13.546], [8.422, 1.831, 13.26], [2.048, 0.667, 7.714], [3.734, 3.728, 5.78], [1.303, 9.644, 9.643], [0.396, 8.59, 7.496], [4.088, 7.032, 8.19], [5.14, 9.681, 6.661], [4.251, 5.845, 7.103], [2.357, 5.885, 17.74], [4.261, 10.267, 10.852], [0.618, 5.26, 11.772], [0.388, 7.278, 9.929], [0.46, 7.917, 15.484], [7.866, 5.01, 7.391], [4.957, 4.532, 6.465], [5.914, 10.472, 7.863], [8.312, 10.435, 8.957], [1.022, 4.642, 8.354], [4.654, 8.32, 7.4], [6.221, 3.722, 12.193], [6.445, 9.022, 10.093], [7.579, 8.41, 7.692], [7.849, 2.363, 8.131], [10.217, 4.071, 11.122], [9.134, 9.117, 5.619], [9.596, 4.042, 14.272], [1.551, 3.405, 7.442], [6.981, 4.334, 9.718], [1.189, 8.236, 8.844], [6.575, 0.622, 11.769], [0.947, 6.818, 11.401], [5.876, 8.781, 12.597], [7.139, 3.821, 8.211], [3.979, 4.461, 11.093], [9.204, 5.132, 5.248], [3.341, 5.701, 10.36], [6.347, 9.361, 5.586], [3.873, 10.435, 5.988], [2.272, 5.068, 9.296], [5.7, 9.774, 11.371], [7.524, 7.031, 5.505], [6.988, 6.211, 11.723], [10.403, 1.391, 8.902], [2.306, 0.413, 6.13], [2.301, 1.489, 10.18], [7.704, 5.474, 5.843], [7.001, 9.549, 8.686], [0.225, 5.644, 5.636], [2.143, 3.384, 5.9], [7.676, 8.526, 6.066], [5.615, 3.677, 7.681], [6.231, 4.824, 5.436], [2.024, 1.841, 5.397], [4.58, 6.483, 9.615], [8.537, 1.9, 10.624], [0.423, 7.21, 5.18], [0.58, 5.734, 7.23], [1.295, 9.807, 5.464], [1.266, 4.502, 5.071], [0.193, 8.676, 5.904], [4.59, 3.575, 12.284], [7.163, 4.709, 11.27], [8.802, 1.445, 9.095], [0.276, 7.6, 12.636], [8.151, 0.938, 11.869], [4.113, 2.057, 12.059], [3.197, 0.882, 11.422], [9.416, 7.197, 21.686], [4.703, 4.194, 17.749], [7.666, 9.95, 23.459], [5.919, 8.661, 23.08], [4.077, 0.989, 19.873], [2.42, 4.677, 21.496], [4.262, 8.857, 19.485], [4.17, 2.267, 23.518], [7.528, 7.089, 15.054], [8.214, 0.777, 19.241], [9.506, 5.931, 16.485], [9.422, 3.418, 23.084], [0.668, 0.833, 21.985], [5.924, 4.669, 21.499], [0.672, 2.267, 23.513], [5.399, 0.438, 17.542], [8.789, 9.411, 14.715], [5.958, 2.974, 15.391], [9.417, 8.662, 23.078], [9.426, 9.66, 19.328], [4.163, 9.951, 23.454], [7.667, 7.51, 23.506], [1.868, 8.4, 18.674], [9.52, 7.734, 18.301], [4.092, 5.791, 19.79], [8.505, 2.172, 16.583], [7.668, 6.078, 21.98], [6.154, 9.296, 18.825], [7.721, 5.878, 19.84], [5.411, 9.685, 15.053], [3.619, 7.297, 18.327], [7.597, 4.587, 17.796], [4.489, 2.182, 18.294], [4.165, 7.512, 23.506], [4.168, 4.707, 23.452], [2.249, 4.729, 19.328], [8.297, 2.644, 18.412], [0.664, 9.952, 23.45], [4.166, 6.08, 21.98], [8.978, 8.06, 16.278], [6.297, 2.88, 19.196], [7.672, 2.265, 23.521], [4.168, 0.833, 21.992], [0.67, 4.708, 23.447], [2.567, 10.14, 19.51], [5.922, 9.92, 21.501], [2.419, 7.2, 21.682], [5.922, 3.415, 23.086], [2.421, 1.947, 21.698], [0.647, 10.795, 19.843], [5.918, 7.194, 21.689], [3.651, 2.062, 16.303], [2.415, 9.923, 21.496], [9.42, 4.672, 21.496], [2.421, 3.419, 23.082], [5.921, 1.944, 21.704], [4.21, 4.014, 15.614], [5.678, 7.294, 17.955], [9.419, 1.948, 21.7], [7.67, 0.83, 21.993], [0.585, 5.762, 19.807], [5.173, 5.858, 15.575], [10.132, 9.94, 17.271], [2.417, 8.664, 23.075], [2.443, 10.786, 17.613], [6.04, 4.894, 19.21], [0.667, 6.082, 21.974], [7.672, 4.706, 23.454], [9.412, 9.923, 21.499], [9.386, 5.705, 18.627], [1.363, 9.078, 16.824], [0.668, 7.512, 23.502], [2.043, 10.181, 15.265], [3.988, 4.129, 13.654], [7.325, 0.612, 15.382], [2.579, 6.778, 11.34], [7.229, 9.03, 16.965], [10.054, 3.621, 18.412], [3.887, 10.557, 15.956], [5.721, 7.755, 15.886], [8.725, 4.387, 11.578], [2.517, 2.904, 18.668], [7.955, 7.974, 12.701], [9.019, 10.095, 11.994], [7.557, 4.6, 15.444], [2.258, 0.193, 12.481], [0.728, 5.645, 14.786], [0.201, 1.639, 14.513], [1.089, 2.24, 16.732], [7.681, 8.783, 19.792], [0.485, 9.873, 13.507], [3.647, 8.413, 16.572], [2.046, 4.089, 15.68]]}, "notes_on_the_results": {"known_limit": "Where our DFT code holds a lanthanide's 4f shell in the core, it uses pslibrary's PAW files with an added f projector. That projector was set by agreement with VASP, so a repeat in VASP isn't wholly independent. "}, "run_times": ["melt and quench of 2 cells with the learned potential PET-MAD, 64 runs (165 atoms): 2,134 to 5,197 s each on 4 vCPUs (AMD EPYC, Intel Xeon).", "r²SCAN relaxation in our DFT code, 128 runs (165 atoms): 143 to 984 s each on 16 vCPUs (AMD EPYC, Intel Xeon).", "HSE06 single point in our DFT code, 4 runs (165 atoms): 661 to 1,002 s each on 16 vCPUs (AMD EPYC, Intel Xeon)."]}